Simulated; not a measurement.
{"formula": "La2Rh3AuGa4", "space_group": "P-4m2", "property": "plasma frequency and Fermi velocity", "method": {"name": "r²SCAN", "program": "The DFT code and BoltzTraP2 26.3.1", "known_error": "In our tests on 28 metals, its plasma frequencies missed the measured ones by 13% in the median and were mostly too high, most of all in the magnets Fe and FeSn, at 1.7 and 2.6 times the measured."}, "notes": ["BoltzTraP2 interpolated the bands from 660 irreducible k-points. The sums over the Fermi surface are at 300 K, without spin–orbit coupling. The plasma frequency is Drude's, unscreened. All electrons are taken to have one mean free path λ, which isn't calculated. Correlations that make electrons heavier are left out."], "structure": {"cell": {"a": 4.315, "c": 10.351}, "sites": [["La", "2g", 0, 0.5, 0.2526], ["Rh", "1a", 0, 0, 0], ["Rh", "2g", 0, 0.5, 0.6257], ["Au", "1b", 0.5, 0.5, 0], ["Ga", "1c", 0.5, 0.5, 0.5], ["Ga", "1d", 0, 0, 0.5], ["Ga", "2g", 0, 0.5, 0.8669]], "relaxed_in": "r²SCAN", "starting_structure": "a calculated one from the Alexandria database"}, "values": {"plasma_frequency_eV": 4.2, "rms_fermi_velocity_1e5_m_per_s": 4.06, "resistivity_times_mean_free_path_1e-16_ohm_m2": 12.1, "lowest_plasma_frequency_eV": 2.83, "highest_plasma_frequency_eV": 4.74, "resistivity_times_mean_free_path_along_best_axis_1e-16_ohm_m2": 9.25, "resistivity_times_mean_free_path_along_worst_axis_1e-16_ohm_m2": 32.1}, "ground_state": {"method": "r²SCAN", "program": "dft", "energy_above_hull_meV_per_atom": 62, "magnetic_order": "none"}, "notes_on_the_results": {"notes": ["The plasma frequency is 4.74 eV in the ab plane and 2.83 along c, with a root mean square of 4.20. On their own k-mesh, these sums have 0.79 states per eV and atom at the Fermi level.", "The resistivity times λ is 9.25 × 10⁻¹⁶ Ω m² in the ab plane and 32.1 along c, with a harmonic mean of 12.1."]}, "run_times": {"this_property": ["r²SCAN single point with band energies (10 atoms, 256 k-points, bands at 50 k-points): 24 s on 4 vCPUs (AMD EPYC).", "r²SCAN single point with band energies, 6 runs (10 atoms, 256 k-points): from 14 s (bands at 115 k-points) to 45 s (bands at 320 k-points) on 16 vCPUs (AMD EPYC), summing to 2.9 min.", "BoltzTraP2, band interpolation and Boltzmann transport, 4 runs (10 atoms, 10 bands): from 5 s (50 irreducible k-points) to 12 s (660 irreducible k-points) on 4 vCPUs (Intel Xeon), summing to 31 s.", "Together these used 50 vCPU-minutes."]}}